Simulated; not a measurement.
{"formula": "Ga8As7N", "space_group": "F-43m", "property": "plasma frequency and Fermi velocity", "method": {"name": "r²SCAN", "program": "The DFT code and BoltzTraP2 26.3.1", "known_error": "In our tests on 28 metals, its plasma frequencies missed the measured ones by 13% in the median and were mostly too high, most of all in the magnets Fe and FeSn, at 1.7 and 2.6 times the measured."}, "notes": ["BoltzTraP2 interpolated the bands from 72 irreducible k-points. The sums over the Fermi surface are at 300 K, without spin–orbit coupling. The plasma frequency is Drude's, unscreened. All electrons are taken to have one mean free path λ, which isn't calculated. Correlations that make electrons heavier are left out."], "caution": "Some of these results are doubtful; see the notes after them.", "structure": {"cell": {"a": 11.057}, "sites": [["Ga", "16e", 0.1259, 0.1259, 0.1259], ["Ga", "16e", 0.6107, 0.6107, 0.6107], ["As", "4a", 0, 0, 0], ["As", "24g", 0.501, 0.25, 0.25], ["N", "4b", 0.5, 0.5, 0.5]], "relaxed_in": "r²SCAN", "starting_structure": "an ordered model of a disordered alloy, made by putting other elements into a structure from the Materials Project or the Crystallography Open Database and relaxing it with the learned potential PET-OMat"}, "values": {"plasma_frequency_eV": 0.7, "rms_fermi_velocity_1e5_m_per_s": 2.54, "resistivity_times_mean_free_path_1e-16_ohm_m2": 277}, "ground_state": {"method": "r²SCAN", "program": "dft", "energy_above_hull_meV_per_atom": 135, "magnetic_order": "none"}, "notes_on_the_results": {"notes": ["In this method it has few carriers, whose number rests on a slight overlap of the bands, so these figures are only rough.", "The remaining notes are on the crystal's structure and ground state.", "The ground state's bands, in r²SCAN, touch or overlap only slightly, and that functional can close a real gap."]}, "run_times": {"this_property": ["r²SCAN single point with band energies (16 atoms, 5×5×5 k-mesh, bands at 16 k-points): 23 s on 4 vCPUs (AMD EPYC).", "r²SCAN single point with band energies, 4 runs (16 atoms, 5×5×5 k-mesh): from 13 s (bands at 35 k-points) to 61 s (bands at 320 k-points) on 16 vCPUs, summing to 2.2 min.", "BoltzTraP2, band interpolation and Boltzmann transport, 3 runs (16 atoms, 3 bands): from 3 s (72 irreducible k-points) to 4 s (35 irreducible k-points) on 4 vCPUs (AMD EPYC), summing to 11 s.", "Together these used 38 vCPU-minutes."]}}